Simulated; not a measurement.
{"material": "monolayer GaTe on graphite", "family": "contacts to monolayer semiconductors", "design": {"channel": "GaTe", "contact": "graphite", "face": null}, "system": "monolayer GaTe on graphite", "channel": "GaTe", "contact": "graphite", "contact_structure": "Bernal", "contact_face": "(0001)", "method": "One unstrained sheet on a slab of the contact, relaxed in r²SCAN+rVV10 by our DFT code, with 0.1 eV of Gaussian smearing, from a structure that the learned potential PET-MAD had chosen and relaxed. The free sheet's HSE06 band edges, with spin–orbit shifts from r²SCAN in VASP, are placed by the electrostatic potential at the sheet's innermost atoms. The values are the cells' weighted mean.", "check_against_measurements": {"summary": "Against published spectra of 18 monolayers on clean conductors (such as those of Bruix et al.), hole barriers were 0.20 eV off (root mean square, and 0.64 at worst), and the change from one channel to another 0.13 eV off, while three monolayer transistors' electron barriers (Xing et al. and Liu et al.) were 0.16 to 0.63 eV under the calculated ones. The change from one contact to another is much less sure: in those spectra it was 0.23 eV off, no better than predicting no change (0.20), and in devices, mostly of thicker flakes that were calculated as one sheet, it was 0.34 eV off against 0.42, a gain that rests on one laboratory's series, with only 5 of 14 large calculated changes measured at half their size or more. One more measured contact gave no result, as its relaxation didn't settle. A later comparison, with one spectrum each of MoSSe, WSSe, PtTe₂, phosphorene, arsenene and PbI₂ (such as that of Sakano et al.), was worse: their hole barriers were 0.38 eV off (0.73 for phosphorene), and a change of channel 0.41 eV, against 0.73 for predicting none. Beyond those, only the dichalcogenides of Mo and W, PtSe₂, InSe and GaSe were compared. The other properties, the metallic compounds and most of the other contacts weren't.", "properties": {"electron barrier": {"bar": "missed, with an error of 0.23 eV in a change of contact in spectra, against 0.20 for predicting no change, though it met the bar in devices and, over all the spectra, for a change of channel", "least_change_taken_as_resolved": "0.45 eV"}, "hole barrier": {"bar": "missed, with an error of 0.23 eV in a change of contact in spectra, against 0.20 for predicting no change, though it met the bar in devices and, over all the spectra, for a change of channel", "least_change_taken_as_resolved": "0.45 eV"}}, "failed": {"a barrier's change between two contacts, against spectra": "an error in a change of 0.23 eV, against a bar of 0.40 and 0.20 for predicting no change, though it beat that against devices"}}, "limits": "This is an ideal, clean and static contact to an undoped sheet, unlike a metal that is evaporated straight onto one. The free sheet's edges are moved rigidly, which leaves out the contact's screening of the gap and the mixing of their states. Barriers read from transistors can be far lower. Only pure Fe, Co and Ni have spin, and no charge density wave is looked for, though a contact's free top layer can relax into one. The sheet can shift one thin slab's work function by up to about 0.3 eV.", "definitions": "The electron barrier is the sheet's conduction edge less the Fermi level, and the hole barrier the Fermi level less its valence edge. The spacing is between the two facing planes of atoms. The work of separation parts the two without letting either relax.", "free_sheet": {"structure": "GaSe type", "lattice_A": [4.064, 4.064], "ionisation_energy_eV": 5.626, "electron_affinity_eV": 3.504}, "values": {"electron_barrier_eV": 1.06, "hole_barrier_eV": 1.063, "work_function_of_slab_underside_eV": 4.313, "vacuum_level_change_on_adding_sheet_eV": 0.254, "rigid_work_of_separation_J_per_m2": 0.267, "spacing_between_outer_planes_A": 3.649}, "cells": [{"contact_thickness": "3 layers", "contact_strains": [0.0047, 0.0047], "area_A2": 100.12, "weight": 0.904, "values": {"electron_barrier_eV": 1.103, "hole_barrier_eV": 1.02, "work_function_of_slab_underside_eV": 4.359, "vacuum_level_change_on_adding_sheet_eV": 0.252, "rigid_work_of_separation_J_per_m2": 0.265, "spacing_between_outer_planes_A": 3.655}, "largest_force_eV_per_A": 0.011, "structure_from_learned_potential": {"cell_A": [[-2.032, 10.558, 0.0], [-8.128, -7.039, 0.0], [0.0, 0.0, 29.877]], "symbols": ["Ga", "Ga", "Te", "Te", "Ga", "Ga", "Te", "Te", "Ga", "Ga", "Te", "Te", "Ga", "Ga", "Te", "Te", "Ga", "Ga", "Te", "Te", "Ga", "Ga", "Te", "Te", "Ga", "Ga", "Te", "Te", "C", "C", "C", "C", "C", "C", "C", "C", "C", "C", "C", "C", "C", "C", "C", "C", "C", "C", "C", "C", "C", "C", "C", "C", "C", "C", "C", "C", "C", "C", "C", "C", "C", "C", "C", "C", "C", "C", "C", "C", "C", "C", "C", "C", "C", "C", "C", "C", "C", "C", "C", "C", "C", "C", "C", "C", "C", "C", "C", "C", "C", "C", "C", "C", "C", "C", "C", "C", "C", "C", "C", "C", "C", "C", "C", "C", "C", "C", "C", "C", "C", "C", "C", "C", "C", "C", "C", "C", "C", "C", "C", "C", "C", "C", "C", "C", "C", "C", "C", "C", "C", "C", "C", "C", "C", "C", "C", "C", "C", "C", "C", "C", "C", "C"], "positions_A": [[-10.296, 0.15, 21.592], [-10.301, 0.15, 19.165], [-10.291, 2.497, 22.867], [-10.289, 2.497, 17.905], [-12.323, 3.671, 21.593], [-12.322, 3.673, 19.167], [-12.324, 6.018, 22.867], [-12.325, 6.021, 17.91], [-8.261, 3.673, 21.595], [-8.263, 3.676, 19.17], [-8.257, 6.02, 22.868], [-8.262, 6.024, 17.911], [-10.292, 7.191, 21.597], [-10.295, 7.194, 19.173], [-10.292, 9.539, 22.867], [-10.294, 9.536, 17.91], [-4.195, 3.678, 21.594], [-4.199, 3.68, 19.168], [-4.194, 6.019, 22.877], [-4.203, 6.02, 17.891], [-6.222, 7.19, 21.593], [-6.225, 7.195, 19.166], [-6.226, 9.536, 22.868], [-6.228, 9.543, 17.905], [-8.258, 10.71, 21.595], [-8.262, 10.713, 19.17], [-8.258, 13.059, 22.866], [-8.262, 13.06, 17.912], [-7.57, -4.604, 14.216], [-5.216, -3.864, 14.222], [-7.034, -2.198, 14.221], [-8.852, -0.529, 14.219], [-4.682, -1.456, 14.218], [-6.499, 0.212, 14.218], [-8.318, 1.878, 14.224], [-2.33, -0.715, 14.223], [-4.146, 0.952, 14.222], [-5.964, 2.619, 14.215], [-7.782, 4.286, 14.221], [0.025, 0.027, 14.217], [-1.794, 1.692, 14.213], [-3.612, 3.36, 14.222], [-5.43, 5.028, 14.23], [-1.259, 4.102, 14.221], [-3.077, 5.768, 14.228], [-4.895, 7.435, 14.234], [-2.543, 8.176, 14.228], [-0.404, 1.384, 14.216], [-6.179, -4.914, 14.214], [-7.997, -3.246, 14.221], [-1.687, 5.46, 14.224], [-5.644, -2.506, 14.222], [-7.461, -0.838, 14.215], [-9.281, 0.829, 14.226], [-3.291, -1.765, 14.225], [-5.11, -0.097, 14.219], [-6.928, 1.569, 14.217], [-8.745, 3.236, 14.222], [-2.971, 9.535, 14.22], [-2.757, 0.643, 14.22], [-4.573, 2.31, 14.221], [-6.393, 3.978, 14.222], [-2.222, 3.052, 14.213], [-4.04, 4.718, 14.227], [-5.858, 6.386, 14.232], [-3.504, 7.127, 14.232], [-7.593, -4.631, 10.668], [-5.24, -3.89, 10.668], [-7.058, -2.223, 10.668], [-8.876, -0.556, 10.668], [-4.706, -1.482, 10.668], [-6.524, 0.185, 10.668], [-8.342, 1.852, 10.668], [-2.353, -0.741, 10.668], [-4.171, 0.926, 10.668], [-5.989, 2.593, 10.668], [-7.807, 4.26, 10.668], [0.0, 0.0, 10.668], [-1.818, 1.667, 10.668], [-3.636, 3.334, 10.668], [-5.454, 5.001, 10.668], [-1.283, 4.075, 10.668], [-3.101, 5.742, 10.668], [-4.919, 7.409, 10.668], [-2.567, 8.15, 10.668], [-0.856, 2.717, 10.668], [-6.63, -3.581, 10.668], [-8.448, -1.914, 10.668], [-2.139, 6.792, 10.668], [-6.096, -1.173, 10.668], [-7.914, 0.494, 10.668], [-9.732, 2.161, 10.668], [-3.743, -0.432, 10.668], [-5.561, 1.235, 10.668], [-7.379, 2.902, 10.668], [-7.165, -5.989, 10.668], [-1.39, 0.309, 10.668], [-3.208, 1.976, 10.668], [-5.026, 3.643, 10.668], [-6.844, 5.31, 10.668], [-2.674, 4.384, 10.668], [-4.492, 6.051, 10.668], [-4.278, -2.84, 10.668], [-3.957, 8.459, 10.668], [-7.593, -4.631, 7.0], [-5.24, -3.89, 7.0], [-7.058, -2.223, 7.0], [-8.876, -0.556, 7.0], [-4.706, -1.482, 7.0], [-6.524, 0.185, 7.0], [-8.342, 1.852, 7.0], [-2.353, -0.741, 7.0], [-4.171, 0.926, 7.0], [-5.989, 2.593, 7.0], [-7.807, 4.26, 7.0], [0.0, 0.0, 7.0], [-1.818, 1.667, 7.0], [-3.636, 3.334, 7.0], [-5.454, 5.001, 7.0], [-1.283, 4.075, 7.0], [-3.101, 5.742, 7.0], [-4.919, 7.409, 7.0], [-2.567, 8.15, 7.0], [-0.428, 1.358, 7.0], [-6.203, -4.94, 7.0], [-8.021, -3.272, 7.0], [-1.711, 5.434, 7.0], [-5.668, -2.532, 7.0], [-7.486, -0.864, 7.0], [-9.304, 0.803, 7.0], [-3.315, -1.791, 7.0], [-5.133, -0.124, 7.0], [-6.951, 1.544, 7.0], [-8.769, 3.211, 7.0], [-2.994, 9.508, 7.0], [-2.78, 0.617, 7.0], [-4.599, 2.284, 7.0], [-6.417, 3.952, 7.0], [-2.246, 3.025, 7.0], [-4.064, 4.692, 7.0], [-5.882, 6.36, 7.0], [-3.529, 7.1, 7.0]]}, "structure_after_dft": {"cell_A": [[-2.032, 10.558, 0.0], [-8.128, -7.039, 0.0], [0.0, 0.0, 29.877]], "symbols": ["Ga", "Ga", "Te", "Te", "Ga", "Ga", "Te", "Te", "Ga", "Ga", "Te", "Te", "Ga", "Ga", "Te", "Te", "Ga", "Ga", "Te", "Te", "Ga", "Ga", "Te", "Te", "Ga", "Ga", "Te", "Te", "C", "C", "C", "C", "C", "C", "C", "C", "C", "C", "C", "C", "C", "C", "C", "C", "C", "C", "C", "C", "C", "C", "C", "C", "C", "C", "C", "C", "C", "C", "C", "C", "C", "C", "C", "C", "C", "C", "C", "C", "C", "C", "C", "C", "C", "C", "C", "C", "C", "C", "C", "C", "C", "C", "C", "C", "C", "C", "C", "C", "C", "C", "C", "C", "C", "C", "C", "C", "C", "C", "C", "C", "C", "C", "C", "C", "C", "C", "C", "C", "C", "C", "C", "C", "C", "C", "C", "C", "C", "C", "C", "C", "C", "C", "C", "C", "C", "C", "C", "C", "C", "C", "C", "C", "C", "C", "C", "C", "C", "C", "C", "C", "C", "C"], "positions_A": [[-10.294, 0.152, 21.372], [-10.294, 0.151, 18.946], [-10.293, 2.498, 22.634], [-10.291, 2.497, 17.684], [-12.324, 3.671, 21.373], [-12.324, 3.671, 18.947], [-12.326, 6.017, 22.634], [-12.326, 6.018, 17.687], [-8.262, 3.672, 21.374], [-8.262, 3.672, 18.948], [-8.261, 6.018, 22.635], [-8.262, 6.02, 17.687], [-10.294, 7.191, 21.375], [-10.295, 7.191, 18.949], [-10.294, 9.538, 22.634], [-10.295, 9.535, 17.686], [-4.198, 3.672, 21.373], [-4.199, 3.672, 18.947], [-4.198, 6.018, 22.634], [-4.201, 6.019, 17.686], [-6.23, 7.192, 21.374], [-6.23, 7.193, 18.948], [-6.229, 9.538, 22.634], [-6.228, 9.539, 17.685], [-8.262, 10.71, 21.372], [-8.262, 10.71, 18.946], [-8.262, 13.056, 22.633], [-8.263, 13.057, 17.686], [-7.572, -4.608, 14.031], [-5.22, -3.867, 14.03], [-7.038, -2.2, 14.034], [-8.856, -0.533, 14.027], [-4.685, -1.459, 14.028], [-6.503, 0.208, 14.031], [-8.321, 1.875, 14.036], [-2.332, -0.718, 14.032], [-4.15, 0.949, 14.036], [-5.968, 2.616, 14.025], [-7.786, 4.283, 14.031], [0.02, 0.023, 14.03], [-1.798, 1.69, 14.028], [-3.615, 3.357, 14.03], [-5.434, 5.024, 14.035], [-1.263, 4.098, 14.033], [-3.081, 5.765, 14.031], [-4.899, 7.432, 14.034], [-2.546, 8.173, 14.03], [-0.407, 1.381, 14.03], [-6.182, -4.917, 14.026], [-8.0, -3.25, 14.037], [-1.691, 5.456, 14.031], [-5.647, -2.509, 14.032], [-7.466, -0.842, 14.028], [-9.284, 0.825, 14.033], [-3.295, -1.768, 14.03], [-5.113, -0.101, 14.032], [-6.931, 1.566, 14.03], [-8.749, 3.233, 14.036], [-2.974, 9.531, 14.028], [-2.76, 0.64, 14.035], [-4.578, 2.307, 14.032], [-6.396, 3.974, 14.03], [-2.225, 3.048, 14.026], [-4.043, 4.715, 14.033], [-5.862, 6.382, 14.036], [-3.508, 7.123, 14.032], [-7.593, -4.631, 10.692], [-5.24, -3.89, 10.692], [-7.058, -2.223, 10.692], [-8.876, -0.556, 10.692], [-4.706, -1.482, 10.692], [-6.524, 0.185, 10.692], [-8.342, 1.852, 10.692], [-2.353, -0.741, 10.692], [-4.171, 0.926, 10.692], [-5.989, 2.593, 10.692], [-7.807, 4.26, 10.692], [0.0, 0.0, 10.692], [-1.818, 1.667, 10.692], [-3.636, 3.334, 10.692], [-5.454, 5.001, 10.692], [-1.283, 4.075, 10.692], [-3.101, 5.742, 10.692], [-4.919, 7.409, 10.692], [-2.567, 8.15, 10.692], [-0.856, 2.717, 10.692], [-6.63, -3.581, 10.692], [-8.448, -1.914, 10.692], [-2.139, 6.792, 10.692], [-6.096, -1.173, 10.692], [-7.914, 0.494, 10.692], [-9.732, 2.161, 10.692], [-3.743, -0.432, 10.692], [-5.561, 1.235, 10.692], [-7.379, 2.902, 10.692], [-7.165, -5.989, 10.692], [-1.39, 0.309, 10.692], [-3.208, 1.976, 10.692], [-5.026, 3.643, 10.692], [-6.844, 5.31, 10.692], [-2.674, 4.384, 10.692], [-4.492, 6.051, 10.692], [-4.278, -2.84, 10.692], [-3.957, 8.459, 10.692], [-7.593, -4.631, 7.342], [-5.24, -3.89, 7.342], [-7.058, -2.223, 7.342], [-8.876, -0.556, 7.342], [-4.706, -1.482, 7.342], [-6.524, 0.185, 7.342], [-8.342, 1.852, 7.342], [-2.353, -0.741, 7.342], [-4.171, 0.926, 7.342], [-5.989, 2.593, 7.342], [-7.807, 4.26, 7.342], [0.0, 0.0, 7.342], [-1.818, 1.667, 7.342], [-3.636, 3.334, 7.342], [-5.454, 5.001, 7.342], [-1.283, 4.075, 7.342], [-3.101, 5.742, 7.342], [-4.919, 7.409, 7.342], [-2.567, 8.15, 7.342], [-0.428, 1.358, 7.342], [-6.203, -4.94, 7.342], [-8.021, -3.272, 7.342], [-1.711, 5.434, 7.342], [-5.668, -2.532, 7.342], [-7.486, -0.864, 7.342], [-9.304, 0.803, 7.342], [-3.315, -1.791, 7.342], [-5.133, -0.124, 7.342], [-6.951, 1.544, 7.342], [-8.769, 3.211, 7.342], [-2.994, 9.508, 7.342], [-2.78, 0.617, 7.342], [-4.599, 2.284, 7.342], [-6.417, 3.952, 7.342], [-2.246, 3.025, 7.342], [-4.064, 4.692, 7.342], [-5.882, 6.36, 7.342], [-3.529, 7.1, 7.342]]}}, {"contact_thickness": "3 layers", "contact_strains": [-0.0443, -0.0443], "area_A2": 14.3, "weight": 0.096, "values": {"electron_barrier_eV": 0.654, "hole_barrier_eV": 1.469, "work_function_of_slab_underside_eV": 3.878, "vacuum_level_change_on_adding_sheet_eV": 0.28, "rigid_work_of_separation_J_per_m2": 0.285, "spacing_between_outer_planes_A": 3.597}, "largest_force_eV_per_A": 0.022, "structure_from_learned_potential": {"cell_A": [[4.064, 0.0, 0.0], [-2.032, 3.519, 0.0], [0.0, 0.0, 30.199]], "symbols": ["Ga", "Ga", "Te", "Te", "C", "C", "C", "C", "C", "C", "C", "C", "C", "C", "C", "C", "C", "C", "C", "C", "C", "C"], "positions_A": [[-0.827, 4.713, 21.926], [-0.822, 4.707, 19.504], [-0.826, 7.059, 23.198], [-0.821, 7.052, 18.237], [-1.498, 1.188, 14.693], [0.533, 2.361, 14.694], [-1.498, 3.534, 14.695], [-0.144, 3.534, 14.693], [-0.144, 1.188, 14.694], [-2.176, 2.361, 14.695], [0.0, 0.0, 11.039], [2.032, 1.173, 11.039], [0.0, 2.346, 11.039], [2.709, 0.0, 11.039], [0.677, 1.173, 11.039], [2.709, 2.346, 11.039], [0.0, 0.0, 7.0], [2.032, 1.173, 7.0], [0.0, 2.346, 7.0], [1.355, 2.346, 7.0], [1.355, 0.0, 7.0], [-0.677, 1.173, 7.0]]}, "structure_after_dft": {"cell_A": [[4.064, 0.0, 0.0], [-2.032, 3.519, 0.0], [0.0, 0.0, 30.199]], "symbols": ["Ga", "Ga", "Te", "Te", "C", "C", "C", "C", "C", "C", "C", "C", "C", "C", "C", "C", "C", "C", "C", "C", "C", "C"], "positions_A": [[-0.871, 4.675, 21.753], [-0.873, 4.675, 19.326], [-0.871, 7.021, 23.012], [-0.873, 7.021, 18.062], [-1.63, 1.136, 14.465], [0.402, 2.309, 14.465], [-1.63, 3.482, 14.464], [-0.276, 3.482, 14.466], [-0.276, 1.136, 14.464], [-2.308, 2.309, 14.464], [0.0, 0.0, 11.122], [2.032, 1.173, 11.122], [0.0, 2.346, 11.122], [2.709, 0.0, 11.122], [0.677, 1.173, 11.122], [2.709, 2.346, 11.122], [0.0, 0.0, 7.805], [2.032, 1.173, 7.805], [0.0, 2.346, 7.805], [1.355, 2.346, 7.805], [1.355, 0.0, 7.805], [-0.677, 1.173, 7.805]]}}], "run_times": ["starting structure from the learned potential PET-MAD, 2 runs (22 to 142 atoms): 52 to 96 s each on 16 vCPUs (AMD EPYC).", "r²SCAN+rVV10 relaxation in our DFT code (142 atoms): 390 s on 60 vCPUs (AMD EPYC).", "r²SCAN+rVV10 single point in our DFT code (142 atoms): 145 s on 60 vCPUs (Intel Xeon).", "r²SCAN+rVV10 single points on the whole and its two parts in our DFT code (142 atoms): 65 s on 60 vCPUs (AMD EPYC).", "r²SCAN+rVV10 relaxation in our DFT code (22 atoms): 239 s on 16 vCPUs (Intel Xeon).", "r²SCAN+rVV10 single point in our DFT code (22 atoms): 33 s on 16 vCPUs (AMD EPYC).", "r²SCAN+rVV10 single points on the whole and its two parts in our DFT code (22 atoms): 50 s on 16 vCPUs (Intel Xeon)."]}